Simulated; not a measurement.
{"formula": "ZrSiO4", "space_group": "I4_1/amd", "property": "core-level binding energy in X-ray photoemission", "of": {"line": "Si 2p3/2"}, "method": {"name": "HSE06 without the valence electrons' spin–orbit coupling, with a core electron taken out of one atom in a supercell of 48 atoms, and the valence electrons relaxed (ΔSCF)", "program": "dft", "known_error": "In our tests without moments, this calculation in HSE06 missed 25 measured lines of B to Ti by 0.45 eV on average, mostly on the low side."}, "notes": ["The hole leaves the supercell charged. The DFT code adds 0.66 eV for its periodic images, with the electrons' permittivity of 3.8 to 4.0 that it gives in r²SCAN.", "Counted from the valence band's top, an energy tells as much of that top as of the atom's charge, and a spectrum that is counted from the Fermi level would lie higher.", "The energies are the calculation's own, with no measured line to set their scale. In the supercell, the DFT code's search for a lower state of the electrons was off. Satellites, vibrations and surfaces are left out.", "The remaining notes are on the crystal's structure and ground state.", "The gap in r²SCAN is typically 20 to 30% too narrow, by our tests."], "values": {"binding_energy_from_the_valence_band_top_eV": 98.18, "counted_from": "the valence band's top"}, "structure": {"origin_choice": 2, "cell": {"a": 6.624, "c": 5.989}, "sites": [["Zr", "4a", 0, 0.75, 0.125], ["Si", "4b", 0, 0.25, 0.375], ["O", "16h", 0, 0.066, 0.1959]], "relaxed_in": "r²SCAN", "starting_structure": "a measured one from the Crystallography Open Database"}, "ground_state": {"method": "r²SCAN", "program": "dft", "energy_above_hull_meV_per_atom": 0, "magnetic_order": "none"}, "notes_on_the_results": {"notes": ["The same calculation in plain r²SCAN gives 100.70 eV. Part of that difference is the core's own, and alike in all of the element's crystals."]}, "run_times": {"this_property": ["HSE06 single point (12 atoms, 32 k-points): 8 s on 16 vCPUs (AMD EPYC).", "r²SCAN DFPT permittivity and Born charges with their ground state (12 atoms, 4×4×4 k-mesh, 4×4×4 k-mesh for the density and further k-points of its own for the field's response): 8 s on 4 vCPUs (AMD EPYC).", "pydefect, image-charge correction: 2 s on 4 vCPUs (Intel Xeon).", "HSE06 ΔSCF core-level binding energy from a ground state and a spin-polarised core-hole run (48 atoms, 2×2×2 k-mesh): 3.4 min on 16 vCPUs (AMD EPYC).", "r²SCAN single point (12 atoms, 32 k-points): 4 s on 4 vCPUs (AMD EPYC).", "r²SCAN ΔSCF core-level binding energy from a ground state and a spin-polarised core-hole run (48 atoms, 2×2×2 k-mesh): 20 s on 16 vCPUs (AMD EPYC).", "Together these used 63 vCPU-minutes."]}}